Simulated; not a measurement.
{"formula": "C14H15BrN2O", "space_group": "P2_1", "property": "spin–orbit splittings at the band edges", "method": {"name": "r²SCAN with spin–orbit coupling", "program": "dft", "known_error": "In our tests on 11 semiconductors with no atom heavier than tellurium, r²SCAN's split-off energies were typically 5% under the measured ones (in Carrier and Wei, arXiv:cond-mat/0403409), while its gaps are usually too narrow, and its spin splittings have had only one test against measurement (Sakano et al., arXiv:1205.3005)."}, "notes": ["The bands, and so the gap, were made self-consistent with spin–orbit coupling, with no atom moved.", "Coordinates of k are in the reciprocal axes of the conventional cell.", "The remaining notes are on the crystal's structure and ground state.", "In a crystal of molecules, the gap in r²SCAN+rVV10 was typically 35 to 45% narrower than by G₀W₀ in our tests."], "values": {"r²SCAN_gap_without_the_coupling_eV": 4.03, "r²SCAN_gap_with_the_coupling_eV": 4.03, "valence_top_at": "near k = (0.5, 0.37, −0.5)", "conduction_bottom_at": "near k = (0.08, 0.5, −0.21)", "valence_spin_splitting_meV": 1, "conduction_spin_splitting_meV": 0}, "structure": {"cell": {"a": 9.146, "b": 5.888, "c": 12.115, "beta": 98.83}, "sites": [["C", "2a", 0.0377, 0, 0.1794], ["C", "2a", 0.0544, 0.2575, 0.6601], ["C", "2a", 0.0744, 0.3435, 0.7835], ["C", "2a", 0.0737, 0.2115, 0.2291], ["C", "2a", 0.0879, 0.8023, 0.4184], ["C", "2a", 0.1096, 0.9338, 0.0908], ["C", "2a", 0.1763, 0.3532, 0.1906], ["C", "2a", 0.2146, 0.0717, 0.0525], ["C", "2a", 0.2243, 0.4454, 0.7586], ["C", "2a", 0.2453, 0.2816, 0.1023], ["C", "2a", 0.2583, 0.6823, 0.7847], ["C", "2a", 0.295, 0.2985, 0.5819], ["C", "2a", 0.4241, 0.4563, 0.5884], ["C", "2a", 0.448, 0.9196, 0.3456], ["H", "2a", 0.0219, 0.2683, 0.299], ["H", "2a", 0.0849, 0.0789, 0.6563], ["H", "2a", 0.0831, 0.7712, 0.0503], ["H", "2a", 0.095, 0.2036, 0.8425], ["H", "2a", 0.1067, 0.6401, 0.5633], ["H", "2a", 0.1282, 0.9735, 0.4056], ["H", "2a", 0.1733, 0.6824, 0.4003], ["H", "2a", 0.2022, 0.5177, 0.2287], ["H", "2a", 0.2448, 0.2662, 0.4954], ["H", "2a", 0.2695, 0.016, 0.984], ["H", "2a", 0.3171, 0.3388, 0.7958], ["H", "2a", 0.3292, 0.135, 0.6215], ["H", "2a", 0.3578, 0.0406, 0.3385], ["H", "2a", 0.4075, 0.6126, 0.5401], ["H", "2a", 0.4304, 0.7668, 0.2949], ["O", "2a", 0.0632, 0.7845, 0.5303], ["N", "2a", 0.1798, 0.4043, 0.6373], ["N", "2a", 0.2794, 0.8737, 0.8005], ["Br", "2a", 0.3824, 0.4786, 0.0475]], "relaxed_in": "r²SCAN+rVV10", "starting_structure": "a measured one from the Crystallography Open Database"}, "ground_state": {"method": "r²SCAN+rVV10", "program": "dft", "energy_above_hull_meV_per_atom": 293, "magnetic_order": "none"}, "notes_on_the_results": {"notes": ["Without the coupling, neither edge is a threefold level that lies clear of the other bands, so no split-off energy is given.", "Spins at the valence edge: the band's two branches lie 1.2 meV apart. The edge lies 0.133 Å⁻¹ from the zone-boundary point k = (0.5, 0.5, −0.5), where time reversal makes them meet, and 17 meV higher than the band there. That is more than the splitting, so the edge has been moved by something else, and no linear coefficient describes it.", "Spins at the conduction edge: the band's two branches lie within 1 meV of each other. At the zone-boundary point k = (0, 0.5, 0) the level is fourfold, or nearly, so no one linear coefficient describes it.", "The remaining notes are on the crystal's structure and ground state.", "Its volume ends 5% smaller than in the measured structure from which it began. The calculation leaves out thermal and zero-point expansion."]}, "run_times": {"this_property": ["r²SCAN single point, 2 runs (66 atoms): 13 s (18 k-points) and 35 s (60 k-points) on 16 vCPUs.", "r²SCAN single point with band energies, 3 runs (66 atoms, 18 k-points): from 15 s (bands at 44 k-points) to 36 s (bands at 38 k-points) on 16 vCPUs, summing to 67 s.", "r²SCAN+SOC single point with band energies (66 atoms, 18 k-points, with a search for the band edges over many further k-points): 5.8 min on 16 vCPUs (Intel Xeon).", "Together these used 2.1 vCPU-hours."]}}